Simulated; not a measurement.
{"formula": "TiTaNbRh", "space_group": "P4mm", "property": "optical response and colour of a metal", "method": {"name": "r²SCAN", "program": "dft", "known_error": "In our tests on 21 metals, its reflectance near 633 nm missed the measured one by 4 percentage points in the median, but by 19 to 28 in copper, TiN and AuAl₂, and in an earlier test by 38 in VN."}, "notes": ["The spectrum is that of independent particles, without local fields or spin–orbit coupling. The free electrons' damping isn't calculated, but taken as 0.1 eV. The transitions between bands are smeared by 0.1 eV, and their lifetimes, which would smooth peaks and dips, are left out.", "A reflectance is a flat surface's at normal incidence, and the colour is that of its mirror reflection in daylight. They and ε are means over polarisations. The film is free-standing and has that mean ε, and the sunlight is AM1.5G. The sphere is far smaller than the wavelength, and a value for a range is a mean over photon energy. The dip is the lowest clear local minimum from 390 to 750 nm, and its place is only rough.", "The lowest plasmon is taken as the first energy at which ε₁ rises through zero with an ε₂ under 2, or under 5 if that zero is sharp. The strongest peak of energy loss can lie far higher. Over 8 eV ε₁ often grazes zero, so the plasmon can be many eV wide, and another zero could have counted. Its energy hasn't been tested against measurement."], "values": {"unscreened_plasma_energy_of_free_electrons_eV": 4.99, "least_unscreened_plasma_energy_over_polarisations_eV": 3.72, "polarisation_of_plasmon_and_onset": "across c", "lowest_plasmon_eV": 12.9, "interband_onset_eV": null, "reflectance_percent": {"450 nm": 49, "550 nm": 58, "633 nm": 63, "650 nm": 64}, "permittivity_at_633_nm": {"ε1": -7.4, "ε2": 23}, "dip_in_reflectance": {"wavelength_nm": 460, "reflectance_percent": 49}, "interband_ε2": {"0.5 eV": 96, "0.75 eV": 74, "1 eV": 59, "1.25 eV": 48, "1.5 eV": 32, "2 eV": 22, "3 eV": 17, "5 eV": 12}, "plasmonic_quality_−ε1/ε2_at_633_nm": 0.32, "colour_CIELAB": {"L*": 81, "a*": 1, "b*": 9, "C*": 9}, "sunlight_absorbed_by_an_opaque_piece_percent": 35, "daylight_through_a_10_nm_film_percent": 22, "width_of_hyperbolic_range_eV": 0.0, "absorption_of_a_small_sphere_in_water_um2_per_um3": {"400 to 700 nm": 14, "700 to 1350 nm": 3.4}, "mean_interband_ε2_from_800_to_2500_nm": 60}, "structure": {"cell": {"a": 3.192, "c": 6.457}, "sites": [["Ti", "1a", 0, 0, 0], ["Ta", "1a", 0, 0, 0.4891], ["Nb", "1b", 0.5, 0.5, 0.75], ["Rh", "1b", 0.5, 0.5, 0.2454]], "relaxed_in": "r²SCAN", "starting_structure": "a calculated one from the Alexandria database"}, "ground_state": {"method": "r²SCAN", "program": "dft", "energy_above_hull_meV_per_atom": 67, "magnetic_order": "none"}, "notes_on_the_results": {"notes": ["The free electrons' plasma energy is 4.99 eV (5.5 across c and 3.7 along c). The plasmon is given for light polarised across c, where the crystal conducts best. That polarisation's ε₁ first rises through zero at 2.67 eV, but with an ε₂ of 15 that is too damped to count as a plasmon. The lowest zero that is sharp, or has little loss, is the plasmon at 12.90 eV.", "Up to 8 eV, the mean ε₂ of the transitions between bands has a local peak of 20 at 3.6 eV. For light polarised across c, the ε₂ of the transitions between bands is already over 1 at 0.3 eV, the lowest energy that is looked at, so no onset is given. A clear window, in which it stays under 1 just above the plasmon, is looked for only where the plasmon lies under 5 eV.", "At 633 nm, depending on the polarisation, it reflects 65% across c and 60% along c, a contrast of 4 points by the unrounded values.", "The absorption of a small sphere of it in water has no strong, clear peak between 0.5 and 5 eV, but rises to 45 μm² per μm³ by 5 eV. The sphere's plasmon needs ε₁ near −3.5 and a small ε₂.", "From 2.36 eV to 2.67 eV, ε₁ is negative for one polarisation and positive for another, and that is the widest of several such stretches. But to count as hyperbolic it has to be larger in size than ε₂ in both, and no such range is 0.05 eV wide. Within that stretch it comes nearest at 2.57 eV, where ε is −2.0 + 15i across c and 2.4 + 17i along c."]}, "run_times": {"this_property": ["r²SCAN single point with independent-particle optics (4 atoms, 968 k-points, 484-point k-mesh for the optics, 70 bands, k·p interpolation between the k-points): 41 s on 4 vCPUs (AMD EPYC)."]}}